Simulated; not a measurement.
{"formula": "KSmTe2", "space_group": "R-3m", "property": "relaxed structure and formation energy", "method": {"name": "r²SCAN+rVV10", "program": "our DFT code", "known_error": "On compounds with a large volume per atom in our tests, it missed measured formation enthalpies by 0.06 eV per atom and volumes by 1.7% on average. Its competing phases and elements may have used one too. Put on one zero, their energies agreed within 0.13 meV per atom in nine of ten, but about one magnetic run in fifty ended in another state."}, "notes": ["A learned potential took the relaxation's first steps, and DFT finished it. No distortion of lower symmetry was looked for, except any that an order of spins or orbitals brings, so the crystal may be unstable against one.", "The values with spin–orbit coupling rest on a further run, with no atom moved. All the others leave it out. In our tests on six compounds, our DFT code and VASP differed by 0.01 eV per atom on average in the coupling's effect on the formation energy.", "The hull is built from a list of measured and predicted phases of these elements, in the same method. Most of those were relaxed by a learned potential and then loosely by DFT, which in a few left the potential's cell as it was.", "The formation energy is relative to bcc K, rhombohedral Sm and trigonal Te.", "Our list of phases has no other structure of this formula, so none was compared.", "Sm is calculated as trivalent, with its 4f electrons held in the core, so their moment and levels are left out. Its PAW file is pslibrary's, regenerated with an added f projector that was set by agreement with VASP.", "Holding 4f in the core leaves false steps in formation energy from one lanthanide to the next. The energy above the hull mostly cancels these steps. A frozen 4f shell overstates the lanthanides' contraction. In our r²SCAN tests against measured cells, insulators' volumes were typically 2% too large with Pr or Nd and 1 to 2% too small with Dy to Tm, against 0.5% too large with Y, La or Lu. Sm's empty 4f level may really lie below the conduction band, and narrow the gap.", "The gap in r²SCAN+rVV10 is typically 20 to 30% too narrow, by our tests.", "With spin–orbit coupling a gap in r²SCAN+rVV10 is usually too narrow, so it needn't be nearer the real one than the gap without.", "Its values with spin–orbit coupling are our DFT code's without it, plus the changes that VASP finds in r²SCAN, since our DFT code can't add it with our PAW files that hold 4f electrons in the core."], "values": {"formation_energy_eV_per_atom": -1.673, "energy_above_hull_meV_per_atom": 0, "band_gap_eV": 1.5, "gap_is_direct": false, "least_direct_gap_eV": 2.33, "density_g_per_cm3": 5.12, "volume_Å3_per_atom": 36.02, "magnetic_order_without_4f_moments": "none", "formation_energy_with_spin_orbit_eV_per_atom": -1.659, "band_gap_with_spin_orbit_eV": 1.2, "least_direct_gap_with_spin_orbit_eV": 2.11, "dimensions_of_bonding": 3, "is_polar": false, "nearest_neighbours_Å": {"Sm–Te": 3.15, "K–Te": 3.49}, "neighbours": {"K": "6 Te at 3.49 Å [KTe₆ octahedron, angles 81 to 99°]", "Sm": "6 Te at 3.15 Å [SmTe₆ octahedron]", "Te": "3 Sm at 3.15 Å and 3 K at 3.49 Å"}, "lowest_mixture_of_other_formulas": [{"formula": "Sm2Te3", "space_group": "Pnma", "share_of_atoms": 0.625, "formation_energy_eV_per_atom": -1.72, "structure_is_from": "the Materials Project"}, {"formula": "K2Te", "space_group": "Fm-3m", "share_of_atoms": 0.375, "formation_energy_eV_per_atom": -1.205, "structure_is_from": "the Materials Project"}], "energy_above_that_mixture_meV_per_atom": -146}, "structure": {"cell": {"a": 4.53, "c": 24.323}, "sites": [["K", "3a", 0, 0, 0], ["Sm", "3b", 0, 0, 0.5], ["Te", "6c", 0, 0, 0.2386]], "relaxed_in": "r²SCAN+rVV10", "before_relaxation": {"source": "a calculated one from the Materials Project", "space_group": "R-3m", "cell": {"a": 4.572, "c": 24.522}, "sites": [["K", "3a", 0, 0, 0], ["Sm", "3b", 0, 0, 0.5], ["Te", "6c", 0, 0, 0.2379]]}}, "notes_on_the_results": {"notes": ["Through its 6 Te, Sm shares edges with 6 Sm. That count leaves out K.", "The relaxed crystal is itself among the listed phases, one from the Materials Project, and the Materials Project or the COD lists a sample in its space group.", "No moments survive from a start with parallel spins.", "The band gap is indirect, from Γ to the zone-boundary point k = (0, 0.5, 1). The least direct gap lies at the zone-boundary point k = (0, 0.5, 1). Here k is in the reciprocal axes of the conventional cell.", "In VASP's r²SCAN, the gap with spin–orbit coupling is 1.23 eV, against 1.53 eV without it. Its band edges weren't searched for again with spin–orbit coupling, so its gap with that may be too wide."]}, "run_times": {"relaxation_and_ground_state": ["Our DFT code, r²SCAN+rVV10 single point (4 atoms, 64 k-points, spin-polarised): 11 s on 4 vCPUs (AMD EPYC).", "Our DFT code, r²SCAN+rVV10 relaxation, 2 runs (4 atoms): 9 s (64 k-points, 5 steps) and 12 s (256 k-points, 3 steps) on 4 vCPUs (AMD EPYC).", "Our DFT code, r²SCAN+rVV10 single point with band energies, 2 runs (4 atoms, 64 k-points): 7 s (bands at 14 k-points) and 9 s (bands at 48 k-points) on 4 vCPUs (AMD EPYC)."]}}